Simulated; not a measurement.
{"title": "HCl adding across the Si–N back bond (to *NH) of (*N)₂(*NH)SiF, on β-Si₃N₄(0001) with 6.0 F and 6.0 NH per nm²", "sort": "addition across a back bond", "process": "chemical etching, by neutral molecules or atoms in a vacuum, with no ions, light or solvent", "equation": "(*N)₂(*NH)SiF + HCl(g) → (*N)₂SiClF···*NH₂", "notation": "A star marks an atom that is bound to the rest of the solid, a dot a dangling bond, and (g) one molecule or atom in the gas.", "surface": "β-Si₃N₄(0001) with 6.0 F and 6.0 NH per nm².", "molecules": ["HCl, hydrogen chloride"], "series": [{"series": "A molecule breaks one of a surface atom's bonds (the proton's relay: none; the surface: β-Si₃N₄(0001) with 6.0 F and 6.0 NH per nm²; the site: 1; the bond: to *NH (a back bond); the atom's end groups: F; the atom's bonds to the solid: 3)", "what_changes": "the etchant", "here": "HCl"}, {"series": "A molecule breaks one of a surface atom's bonds (the etchant: HCl; the proton's relay: none; the surface: β-Si₃N₄(0001) with 6.0 F and 6.0 NH per nm²; the site: 1; the atom's end groups: F; the atom's bonds to the solid: 3; the kind of bond: one to the solid)", "what_changes": "the bond", "here": "to *NH (a back bond)"}, {"series": "A molecule breaks one of a surface atom's bonds (the etchant: HCl; the proton's relay: none; the atom's end groups: F; the atom's bonds to the solid: 3; the kind of bond: one to the solid)", "what_changes": "the surface and its site, and where an atom has unlike bonds the one that breaks", "here": "β-Si₃N₄(0001) with 6.0 F and 6.0 NH per nm²; site 1; (*N)₂(*NH)SiF; bond to *NH (a back bond)"}, {"series": "A molecule breaks one of a surface atom's bonds (the etchant: HCl; the proton's relay: none; the surface: β-Si₃N₄(0001) with 6.0 F and 6.0 NH per nm²; the site: 1; the atom's end groups at first: F; the kind of bond: one to the solid; the earlier steps' gas: HF)", "what_changes": "the number of earlier steps on that atom, and where an atom has unlike bonds the one that breaks", "here": "0, (*N)₂(*NH)SiF, bond to *NH (a back bond)"}], "method": {"slab": "The slab was cut from the bulk crystal, with five atomic planes. Its lowest layers are held at the bulk's places, and their cut bonds are capped with H. Its top was annealed with the learned potential PET-MAD-S 1.6, and r²SCAN+rVV10 then chose among several forms. For this record DFT relaxed all but the 60 held atoms of the slab's 141 (Si₄₅N₆₀H₂₇F₉), in a periodic cell of 13.16 by 13.16 Å at 120° (1.50 nm²) that is 22.5 Å high. The cell's sides and the held atoms' places were set beforehand, with our DFT code, another plane-wave PAW code.", "dft": "Plane-wave PAW DFT in VASP 6.6.1, with a cutoff of 500 eV, the Γ point alone, Gaussian smearing of 0.01 eV and a dipole correction. Each gas is one molecule in a box, at the same cutoff. The PAW datasets are VASP's Cl_h, F_GW_new, H_GW, N_GW_new and Si, whose projectors are applied in real space on slabs. Structures were converged on r²SCAN+rVV10's own forces, to 0.03 eV/Å unless a doubt says otherwise, by our optimiser, in which a learned potential only chooses the next point. Each energy is then a single point from a fresh start, with its total moment held at a whole number. Where a closed shell on a slab had orbitals that polarise easily, or a narrow gap, a start with opposed moments was tried too, and a triplet if that won, if the gap was narrow or, in r²SCAN+rVV10, if one atom had filled and empty levels close together. A molecule with a small gap was tried at other total moments. Other methods began from r²SCAN+rVV10's moments, and on a slab kept an open shell's total. The lowest state is given, and that search can miss a lower one. The values in HSE06-D3(BJ), rev-vdW-DF2 and RPBE are such single points on r²SCAN+rVV10's structures, and not those methods' own minima or saddles. RPBE has no dispersion term, so can put a state that dispersion binds, as it does a large adsorbed molecule, far too high. Short launches in RPBE start each run, seed its spins, and print the charges of r²SCAN+rVV10's orbitals, which they then hold still. Their energies and forces, of which VASP can warn, aren't used. HSE06's exact exchange is on VASP's coarser grid (PRECFOCK = Fast), which by an estimate puts about 1% of such cases off by 0.02 to 0.05 eV, or over 10% of a small value.", "search": "Paths were searched with the potential PET-MAD (PET-MAD-S 1.6, learned from r²SCAN without spin), with D3(BJ) added. From 1 choice of reacting atoms it relaxed 95 poses with the bonds half made, tried to climb from 1 of them to saddles, and drove the bonds from 10 other starts, and found 11 paths, repeats included. 2 of the lowest paths were then tried in DFT. The record gives one that runs downhill from the gas if there is one, and otherwise the lowest, preferring those without side reactions. Each saddle has a negative curvature in DFT, and was followed down on both sides. A lower path, or another reaction altogether, may exist. Any barrier between the gas and the path's start wasn't searched for in DFT. Beside those counts, a second search from 21 new starts, with another learned potential, offered DFT one further path. The lowest product was also sought by a second search, from new starts.", "clusters": "A value “on a cluster” is the slab's in HSE06-D3(BJ), plus the named method's less HSE06-D3(BJ)'s on H9ClFN3Si2, which is cut from each structure around the reacting atoms, with H on its 7 cut bonds. A gas is its own cluster. Those runs are PySCF's, all-electron and scalar-relativistic (X2C), with density fitting and no counterpoise correction. The functionals are in x2c-TZVPPall with added diffuse functions, and the VV10 and rVV10 terms are evaluated on densities that were converged without them. CCSD(T) is on restricted Hartree–Fock orbitals in x2c-TZVPPall, with a frozen core, and without the empty natural orbitals that MP2 and HSE06 hardly fill. MP2 adds those orbitals and the step to x2c-QZVPPall with diffuse functions, without extrapolating. Whatever the cluster leaves out, such as most of a molecule's binding by dispersion, stays the hybrid's. As a test of the cut, the change from r²SCAN+rVV10 to HSE06-D3(BJ) in the barrier differs by 0.01 eV between cluster and slab, or 1% of that value. In six steps of deposition, ωB97M-V's values on a cluster lay a mean 0.07 eV (6%) from its values on the whole slab in our DFT code, mostly binding more, and 0.19 eV (25%) for one adsorption.", "zero_point_terms": "They are harmonic, from the vibrations of 9 atoms at and around the reacting bonds, with all the others held. DFT's are from central differences of 0.03 Å, which soften the turning of an X–H, so that a free H₂'s or HF's reads up to about 200i cm⁻¹. "}, "known_errors": ["Where 17 saddles from the same search were set against experiments, mostly for small molecules on silicon and metals, r²SCAN+rVV10's energy from the gas was off by 0.38 eV on average (70% of their mean size), and too low in 16. Against seven measured activation energies of eliminations from silanes, halodisilanes and germanes in the gas, r²SCAN+rVV10 with zero-point terms was off by 0.18 eV on average (8%), and missed our mark on the changes between like reactions (0.28 eV off, or about 100% of their mean size). On those molecules ωB97M-V (7%) and CCSD(T) (5%) met our marks. The highest step of one atom's removal didn't predict the measured activation energies of eight whole etches of Si and SiO₂, and missed our mark. Three of those, all by halogens or their atoms, had a stage for which no path to a stable product was found, and the other five were off by 0.8 eV on average (about 80%). These checks, and any counts of repeated searches, are from calculations in our DFT code, another code. The quickest 26 of 28 steps that were searched afresh in both codes had the same sort of outcome, though in one a search found only a part of the path. Their r²SCAN+rVV10 barriers and other energies differed by a mean 0.018 eV (under 2%), and by at most 0.05 eV but for two reaction energies (0.13 and 0.28 eV), whose searches probably found different products. The other 2 weren't compared.", "In a random 44 steps with a whole barrier, a harder search from another seed moved that by a mean 0.04 eV (3%), and lowered no highest saddle by over 0.05 eV, but in two it found only a barrier 0.3 or 0.5 eV (5 or 48%) higher. Of eight with a partial or stray path, it lowered one by 1.05 eV (75% of those barriers' mean). Of 11 with no barrier, it gave a saddle in one. ", "Energies are electronic ones, extrapolated to no smearing, with no zero-point, thermal or entropy terms and no spin–orbit coupling. They hold for this slab and coverage, and the slab's size wasn't varied for this case."], "reacting_bonds": {"mechanism_searched": "The reacting Si atom gains Cl, and its N gains H. The learned potential found no product in which those two stay apart, so they may keep a dative bond (···).", "site_and_mechanism": "directly", "bonds_to_form": ["Si85–Cl142", "N99–H143"], "bonds_to_break": ["Cl142–H143"], "bonds_free_to_break_or_stay": ["Si85–N99"]}, "outcome": "One saddle was found on the path.", "values": [{"quantity": "barrier", "definition": "The energy of the saddle less that of the path's start.", "eV": {"r²SCAN+rVV10": 1.27, "CCSD(T) on a cluster": 1.5, "HSE06-D3(BJ)": 1.33, "rev-vdW-DF2": 1.26, "RPBE": 1.51, "ωB97M-V on a cluster": 1.39}, "agreement": "The slab's 3 methods with dispersion span 0.07 eV, or 6% of r²SCAN+rVV10's value.", "zero_point_term_to_add_eV": {"r²SCAN+rVV10": 0.08}}, {"quantity": "saddle's energy from the gas", "definition": "The energy of the saddle less that of the reactants apart. It's negative where the saddle lies below the gas's level.", "eV": {"r²SCAN+rVV10": 1.0, "CCSD(T) on a cluster": 1.24, "HSE06-D3(BJ)": 1.05, "rev-vdW-DF2": 1.03, "RPBE": 1.58, "ωB97M-V on a cluster": 1.13}, "agreement": "The slab's 3 methods with dispersion agree on the sign, and span 0.05 eV, or 5% of r²SCAN+rVV10's value. RPBE, without dispersion, has the same sign as r²SCAN+rVV10.", "zero_point_term_to_add_eV": {"r²SCAN+rVV10": 0.12}}, {"quantity": "reverse barrier", "definition": "The energy of the saddle less that of the path's end.", "eV": {"r²SCAN+rVV10": 0.25, "CCSD(T) on a cluster": 0.29, "HSE06-D3(BJ)": 0.25, "rev-vdW-DF2": 0.27, "RPBE": 0.18, "ωB97M-V on a cluster": 0.27}, "agreement": "The slab's 3 methods with dispersion span 0.02 eV, or 8% of r²SCAN+rVV10's value.", "zero_point_term_to_add_eV": {"r²SCAN+rVV10": -0.07}}, {"quantity": "largest rise", "definition": "Each method's own largest rise from one state to a later one, between the reactants and the products, among the states that it calculated. In r²SCAN+rVV10 it's from the path's start to the saddle.", "eV": {"r²SCAN+rVV10": 1.27, "CCSD(T) on a cluster": 1.5, "HSE06-D3(BJ)": 1.33, "rev-vdW-DF2": 1.26, "RPBE": 1.58, "ωB97M-V on a cluster": 1.39}, "agreement": "The slab's 3 methods with dispersion span 0.07 eV, or 6% of r²SCAN+rVV10's value.", "zero_point_term_to_add_eV": {"r²SCAN+rVV10": 0.08}}, {"quantity": "adsorption energy", "definition": "The energy of the path's start less that of the reactants apart. It's negative where the gas binds, before it reacts. Only places near the reacting sites were searched.", "eV": {"r²SCAN+rVV10": -0.27, "CCSD(T) on a cluster": -0.26, "HSE06-D3(BJ)": -0.28, "rev-vdW-DF2": -0.23, "RPBE": 0.07, "ωB97M-V on a cluster": -0.26}, "agreement": "The slab's 3 methods with dispersion agree on the sign, and span 0.05 eV, or 19% of r²SCAN+rVV10's value. RPBE, without dispersion, has the opposite sign to r²SCAN+rVV10.", "zero_point_term_to_add_eV": {"r²SCAN+rVV10": 0.03}}, {"quantity": "reaction energy", "definition": "The energy of the path's end less that of the reactants apart. It's negative where the step releases energy. The product is the minimum in which this path ends, and may not be the lowest.", "eV": {"r²SCAN+rVV10": 0.75, "CCSD(T) on a cluster": 0.95, "HSE06-D3(BJ)": 0.8, "rev-vdW-DF2": 0.76, "RPBE": 1.4, "ωB97M-V on a cluster": 0.86}, "agreement": "The slab's 3 methods with dispersion agree on the sign, and span 0.05 eV, or 7% of r²SCAN+rVV10's value. RPBE, without dispersion, has the same sign as r²SCAN+rVV10.", "zero_point_term_to_add_eV": {"r²SCAN+rVV10": 0.19}}], "rate_constants": {"about": "log₁₀ of rates in s⁻¹ over one saddle at one site, by harmonic transition-state theory. Each takes its method's energies, and r²SCAN+rVV10's quantum vibrations of the atoms that the zero-point terms cover, with those under 50 cm⁻¹ raised to that. The spread is that of the methods with dispersion. It isn't the whole error, since tunnelling, other paths, anharmonic motion and the other atoms' entropy are left out. None is given where a barrier is too low for the theory, or from a molecule that the method binds by under 3kT. They haven't been checked against measurements, and aren't rates of growth or etching.", "tables": [{"of": "From the gas over the saddle. It's for a free site and an ideal gas at 1 Torr, and holds while adsorbed molecules mostly desorb again. None is given where they would mostly fill the site.", "rates": [{"celsius": 25, "log10_per_second": {"r²SCAN+rVV10": -16.5, "CCSD(T) on a cluster": -20.5, "HSE06-D3(BJ)": -17.4, "rev-vdW-DF2": -16.9, "RPBE": -26.3, "ωB97M-V on a cluster": -18.7}, "spread_in_decades": 4.0}, {"celsius": 250, "log10_per_second": {"r²SCAN+rVV10": -8.5, "CCSD(T) on a cluster": -10.8, "HSE06-D3(BJ)": -9.0, "rev-vdW-DF2": -8.8, "RPBE": -14.1, "ωB97M-V on a cluster": -9.8}, "spread_in_decades": 2.3}, {"celsius": 600, "log10_per_second": {"r²SCAN+rVV10": -4.3, "CCSD(T) on a cluster": -5.6, "HSE06-D3(BJ)": -4.6, "rev-vdW-DF2": -4.4, "RPBE": -7.6, "ωB97M-V on a cluster": -5.0}, "spread_in_decades": 1.3}]}, {"of": "From the path's start over the saddle. The molecule can desorb instead, so this doesn't rank gases by how readily they react.", "rates": [{"celsius": 25, "log10_per_second": {"r²SCAN+rVV10": -11.4, "CCSD(T) on a cluster": -15.2, "HSE06-D3(BJ)": -12.4, "rev-vdW-DF2": -11.3, "RPBE": null, "ωB97M-V on a cluster": -13.5}, "spread_in_decades": 3.9}, {"celsius": 250, "log10_per_second": {"r²SCAN+rVV10": -1.9, "CCSD(T) on a cluster": -4.0, "HSE06-D3(BJ)": -2.4, "rev-vdW-DF2": -1.8, "RPBE": null, "ωB97M-V on a cluster": -3.0}, "spread_in_decades": 2.2}, {"celsius": 600, "log10_per_second": {"r²SCAN+rVV10": 3.1, "CCSD(T) on a cluster": null, "HSE06-D3(BJ)": 2.8, "rev-vdW-DF2": null, "RPBE": null, "ωB97M-V on a cluster": null}}]}, {"of": "Backwards from the path's end over the saddle.", "rates": [{"celsius": 25, "log10_per_second": {"r²SCAN+rVV10": 9.4, "CCSD(T) on a cluster": 8.8, "HSE06-D3(BJ)": 9.4, "rev-vdW-DF2": 9.1, "RPBE": 10.6, "ωB97M-V on a cluster": 9.0}, "spread_in_decades": 0.6}, {"celsius": 250, "log10_per_second": {"r²SCAN+rVV10": 10.9, "CCSD(T) on a cluster": 10.5, "HSE06-D3(BJ)": 10.9, "rev-vdW-DF2": 10.7, "RPBE": 11.5, "ωB97M-V on a cluster": 10.6}, "spread_in_decades": 0.4}, {"celsius": 600, "log10_per_second": {"r²SCAN+rVV10": 11.6, "CCSD(T) on a cluster": 11.4, "HSE06-D3(BJ)": 11.6, "rev-vdW-DF2": 11.5, "RPBE": 12.0, "ωB97M-V on a cluster": 11.5}, "spread_in_decades": 0.2}]}]}, "notes": ["A separate search over sites and conformers found no product of this equation alone that lies more than 0.05 eV below this path's."], "states": {"about": "All of these are r²SCAN+rVV10's, unless a key names another method. An atom's number is its place in the cell, and a bonded neighbour is any atom within about 1.3 times the sum of the covalent radii, which at a saddle can be a mere contact. Energies count from the surface before the step, with any arriving gas far away. An imaginary wavenumber is from DFT's curvature along a direction that the optimiser's model gave, so its size is roughly a lower limit. Stiff vibrations are the harmonic ones above 1300 cm⁻¹, of the atoms around the reacting bonds alone. A slab's gap and edges are those of the whole thin slab at its k-points, surface states and underside included, so they aren't the material's own. Where a molecule has no bound empty level, its LUMO is a state of its box. The dipole is the whole cell's, and is positive where its positive end is on top. Bader's charges are from VASP's smooth valence density, in basins that critic2 found, and in tests lay up to 0.23 e from those of our DFT code (about 6% of Si's, and 10% of H's). ", "in_order": [{"state": "the surface before the step", "is": "a minimum", "lengths_Å": {"Si85–N99": 1.69}, "stiff_vibrations_per_cm": [3535], "bonded_neighbours_Å": {"Si85": "F133 1.60, N99 1.69, N94 1.71, N79 1.72", "N99": "H132 1.01, Si85 1.69, Si72 1.71"}, "bader_charges_e": {"Si85": 3.15, "N99": -2.01}, "gap_eV": {"r²SCAN+rVV10": 4.59, "HSE06-D3(BJ)": 5.01}, "band_edges_from_the_vacuum_eV": {"r²SCAN+rVV10": {"highest_filled": -6.26, "lowest_empty": -1.67}, "HSE06-D3(BJ)": {"highest_filled": -6.91, "lowest_empty": -1.9}}, "dipole_e_Å": -0.94, "angles_deg": {"Si85–N99–Si72": 128}}, {"state": "the arriving gas", "is": "a molecule of HCl", "lengths_Å": {"Cl142–H143": 1.28}, "stiff_vibrations_per_cm": [2979], "bonded_neighbours_Å": {"Cl142": "H143 1.28", "H143": "Cl142 1.28"}, "bader_charges_e": {"Cl142": -0.3, "H143": 0.3}, "homo_lumo_gap_eV": {"r²SCAN+rVV10": 7.79, "HSE06-D3(BJ)": 8.3}}, {"state": "the path's start", "is": "a minimum", "energy_eV": -0.27, "lengths_Å": {"Si85–Cl142": 4.98, "N99–H143": 3.49, "Cl142–H143": 1.29, "Si85–N99": 1.69}, "stiff_vibrations_per_cm": [2883, 3503], "bonded_neighbours_Å": {"Si85": "F133 1.60, N99 1.69, N94 1.72, N79 1.72", "N99": "H132 1.02, Si85 1.69, Si72 1.71", "Cl142": "H143 1.29", "H143": "Cl142 1.29"}, "bader_charges_e": {"Si85": 3.15, "N99": -2.02, "Cl142": -0.34, "H143": 0.35, "sum over the atoms from the gas": 0.02}, "gap_eV": {"r²SCAN+rVV10": 4.62, "HSE06-D3(BJ)": 5.02}, "dipole_e_Å": -1.0}, {"state": "the saddle", "is": "a saddle", "energy_eV": 1.0, "lengths_Å": {"Si85–Cl142": 2.77, "N99–H143": 1.08, "Cl142–H143": 1.92, "Si85–N99": 1.82}, "angles_deg": {"H143–Cl142–Si85": 54, "N99–Si85–Cl142": 70, "Cl142–H143–N99": 130, "Si85–N99–H143": 99}, "stiff_vibrations_per_cm": [1505, 2551, 3350], "bonded_neighbours_Å": {"Si85": "F133 1.59, N94 1.70, N79 1.77, N99 1.82", "N99": "H132 1.03, H143 1.08, Si72 1.81, Si85 1.82", "Cl142": "none", "H143": "N99 1.08"}, "bader_charges_e": {"Si85": 3.12, "N99": -1.85, "Cl142": -0.73, "H143": 0.54, "sum over the atoms from the gas": -0.19}, "gap_eV": {"r²SCAN+rVV10": 3.89, "HSE06-D3(BJ)": 4.25}, "dipole_e_Å": -1.74}, {"state": "the path's end", "is": "a minimum", "energy_eV": 0.75, "lengths_Å": {"Si85–Cl142": 2.23, "N99–H143": 1.03, "Cl142–H143": 2.53, "Si85–N99": 1.93}, "stiff_vibrations_per_cm": [1559, 3357, 3379], "bonded_neighbours_Å": {"Si85": "F133 1.64, N94 1.73, N79 1.82, N99 1.93, Cl142 2.23", "N99": "H132 1.03, H143 1.03, Si72 1.79, Si85 1.93", "Cl142": "Si85 2.23", "H143": "N99 1.03"}, "bader_charges_e": {"Si85": 3.1, "N99": -1.77, "Cl142": -0.75, "H143": 0.49, "sum over the atoms from the gas": -0.26}, "gap_eV": {"r²SCAN+rVV10": 4.61, "HSE06-D3(BJ)": 5.01}, "dipole_e_Å": -1.27}]}, "structures": {"about": "Positions in Å of the reacting groups and the atoms that hold them, with the vacuum along +z. The minima and saddles are r²SCAN+rVV10's. The slab is periodic in its plane, so two bonded atoms may be printed a cell apart.", "the path's start": "Si72 -1.16 2.41 11.57; N79 2.00 1.40 11.54; Si85 1.54 2.22 12.98; N94 2.19 3.80 13.13; N99 -0.15 2.36 12.95; H132 -0.64 2.50 13.82; F133 2.03 1.40 14.26; Cl142 -2.04 3.94 15.97; H143 -0.89 4.42 15.65", "the saddle": "Si72 -1.19 2.40 11.53; N79 1.99 1.41 11.57; Si85 1.67 2.20 13.11; N94 2.19 3.81 13.11; N99 -0.15 2.14 12.99; H132 -0.31 1.16 13.25; F133 2.51 1.25 14.08; Cl142 0.54 2.56 15.61; H143 -0.40 2.59 13.93", "the path's end": "Si72 -1.21 2.42 11.49; N79 1.91 1.38 11.61; Si85 1.70 2.11 13.27; N94 2.23 3.76 13.15; N99 -0.19 2.33 12.96; H132 -0.51 1.51 13.49; F133 2.94 1.22 13.86; Cl142 0.95 1.90 15.35; H143 -0.47 3.07 13.62"}, "notes_on_the_results": {"doubts": ["The crystal's own narrow channels run straight through the slab, to its held back. Its lowest empty level lies at its back."]}, "run_times": ["search for the lowest product with the learned potential PET-MAD and D3(BJ), 2 runs (143 atoms): 351 to 489 s each on 16 vCPUs (AMD EPYC).", "search for the step's paths with the learned potential PET-MAD and D3(BJ) (143 atoms): 1,446 s on 16 vCPUs (AMD EPYC).", "starts for a second search with the learned potential PET-MAD and D3(BJ) (143 atoms): 343 s on 8 vCPUs (AMD EPYC).", "searches for saddles and their ends with a learned potential, and not DFT (143 atoms): 25 s on one shared H100.", "single points on a second search's paths with the learned potential PET-MAD and D3(BJ) (143 atoms): 66 s on 4 vCPUs (AMD EPYC).", "first guesses at the step's saddles with the learned potential PET-MAD and D3(BJ) (143 atoms): 436 s on 16 vCPUs (AMD EPYC).", "relaxations with a learned potential, and not DFT (143 atoms): 42 s on one shared H100.", "checks of the proposed structures with the learned potential PET-MAD and D3(BJ) (143 atoms): 40 s on 8 vCPUs (AMD EPYC).", "single points of a molecule or a capped cluster in HSE06-D3(BJ), ωB97M-V, r²SCAN+rVV10, in a triple-zeta basis, in PySCF, 5 runs (2 to 16 atoms): 6 to 89 s each on 8 vCPUs (AMD EPYC).", "CCSD(T) of a molecule or a capped cluster in a triple-zeta basis, with MP2 in a quadruple-zeta one, in PySCF, 2 runs (2 to 14 atoms): 8 to 121 s each on 8 vCPUs (AMD EPYC).", "CCSD(T) of a molecule or a capped cluster in a triple-zeta basis, with MP2 in a quadruple-zeta one, in PySCF, 3 runs (16 atoms): 244 to 273 s each on 16 vCPUs (AMD EPYC)."]}